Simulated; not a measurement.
{"material": "ZrO2 with In on 6.25% of the cation sites and compensating vacancies on 1.56% of the O sites, as a (001) film at -2% biaxial strain", "series": ["ZrO2 with 2 X on cation sites and 1 anion vacancy, in a cell of 32 formula units, as a (001) film at -2% strain: the element X changes", "Fluorite oxides with 2 In on cation sites and 1 anion vacancy, in a cell of 32 formula units, as a (001) film at -2% strain: the host changes", "ZrO2 with 2 In on cation sites and 1 anion vacancy, in a cell of 32 formula units, as a (001) film: the strain changes"], "method": "Plane-wave PAW DFT in our DFT code, with static nuclei, in a neutral periodic cell of 32 formula units, Zr30In2O63. Structures were searched with the learned potential PET-MAD, which also proposed the steps, and relaxed on r²SCAN+rVV10's forces at the k-point (¼, ¼, ¼). Values in r²SCAN, PBEsol and LDA are each relaxed again in that functional, on its own lattice, and HSE06's are single points on the r²SCAN+rVV10 structures. Energies, gaps and charges are taken on four k-points that include Γ, after a search for lower electronic states, which also tries spin in the main method, and in the others if the gap is narrow. A gap is between the last filled and the first empty level there, a defect's included. The smooth cutoff is centred at 570 eV, or 510 eV in HSE06. The film is a bulk cell with no surfaces, whose plane is held at this strain from the same composition's stress-free polar phase (positive is tensile). It can stretch and shear out of that plane. The polar phase's long axis is a, its polar and spacer layers alternate along b, and its polar axis is c. Space groups are those of the pure oxides. Each phase was tested for a plateau by relaxing its atoms further, towards 0.001 eV/Å, and then its cell if they moved, and any fall of over 0.5 meV per formula unit was kept. The cations are in one fixed quasi-random arrangement. Coordinations are Hoppe's effective ones, with their weighted bond lengths. PET-MAD tried each compensating vacancy or guest anion on each site in turn, separately in each stress-free phase. The search for the tetragonal phase leans against forms in which Hf and Zr lose their eighth bond, and of two searches for a sevenfold phase, one that keeps it whole is preferred to one that half collapses. Each rival phase is clamped to the same plane, in the lowest of the orientations that fit it best. The polar phase has the film's named orientation, and is listed again in its own lowest one, which is the fair match for its rivals. Lattices are in the first one's axes. The orientations that are tried follow the pure phase's shape and symmetry, so with dopants or vacancies an untried one can lie lower. The other methods keep the main one's orientations, which needn't be their lowest, as the functionals differ in how far they favour a denser one. A phase that wasn't found may last in an orientation that fits less well. Two cells' levels are lined up by the mean electrostatic potential at their O atoms. There is no vibrational, surface or interface energy.", "known_errors": ["The checks against measurements give mean differences, for r²SCAN+rVV10 unless another method is named. Our marks were set beforehand. A value's is in brackets, and changes between compositions or stresses have to be within 50% of their size, with 80% going the right way.", "The polar phase's lattice constants, against measured ones of HfO2 with Ce, Y or Zr and of ZrO2: 0.6% off on 16 values (mark 1%). This met our marks.", "The HSE06 gap, against a film of Hf0.5Zr0.5O2: 6% too high on 1 value (mark 10%). This met our marks.", "The tetragonal phase's energy over the monoclinic's at 0 K, against the heats of that change in hot HfO2 and ZrO2: 28% too high on 2 values (mark 30%); the change is 98% off. This missed our marks.", "Whether the dopants with which one lab found a high remanent polarisation (Y, La, Sr, Ba, Nd, Sm and Er) favour polar over monoclinic HfO2, at 6.25%, more than those with a low one (Al, Ga, In, Mg, Co and Ni): 42 of 42 pairs go the right way. This met our marks. The order within either group wasn't tested.", "Which way HfO2's phases move with more Y, Sr, Ba, Mg or Ce, against experiment: 5 of 6 go the right way. This met our marks. The wrong one is Mg's.", "Other dopants weren't checked, nor the effects of vacancies or strain.", "VASP's r²SCAN+rVV10 differs by 6% on 23 energies (of 36 meV per formula unit on average).", "In undoped crystals, on 33 energies (of 47 meV per formula unit on average), the differences from the RPA are 6% for r²SCAN+rVV10, 33% for r²SCAN, 13% for PBEsol, 35% for LDA and 50% for HSE06.", "A doped cell's stress-free phases are searched twice, the second time harder. So a lower form may remain.", "Another quasi-random arrangement of the dopants changed 84 energies between phases by 24% on average, and 28 meV per formula unit at most."], "energy_over_the_polar_phase_meV_per_formula_unit": {"monoclinic (P2₁/c)": {"r²SCAN+rVV10": -25.0, "r²SCAN": -39.4, "PBEsol": -39.2, "LDA": -25.8, "HSE06": -47.9, "methods_agree_on_the_sign": "yes"}, "antipolar orthorhombic (Pbca)": {"r²SCAN+rVV10": -42.4, "r²SCAN": -37.1, "PBEsol": -38.4, "LDA": -42.5, "HSE06": -32.7, "methods_agree_on_the_sign": "yes"}, "tetragonal (P4₂/nmc)": {"r²SCAN+rVV10": 1.5, "r²SCAN": 8.4, "PBEsol": 1.0, "LDA": -19.2, "HSE06": 8.1, "methods_agree_on_the_sign": "no"}, "best-oriented polar": {"r²SCAN+rVV10": -24.7, "r²SCAN": -23.2, "PBEsol": -23.4, "LDA": -25.3, "HSE06": -22.1, "methods_agree_on_the_sign": "yes"}}, "lowest_of_these": {"r²SCAN+rVV10": "antipolar", "r²SCAN": "monoclinic", "PBEsol": "monoclinic or antipolar (within 2 meV)", "LDA": "antipolar", "HSE06": "monoclinic"}, "changes": {"from": "ZrO2 with In on 6.25% of the cation sites and compensating vacancies on 1.56% of the O sites, as a (001) film at 0% biaxial strain", "the monoclinic (P2₁/c) phase's energy over that of the polar phase in the film's named orientation, in meV per formula unit": {"r²SCAN+rVV10": 2.7, "r²SCAN": 1.3, "PBEsol": 3.7, "LDA": 5.5, "HSE06": 2.6, "methods_agree_on_the_sign": "too close to tell"}, "the antipolar orthorhombic (Pbca) phase's energy over that of the polar phase in the film's named orientation, in meV per formula unit": {"r²SCAN+rVV10": -32.8, "r²SCAN": -31.4, "PBEsol": -30.9, "LDA": -32.6, "HSE06": -29.6, "methods_agree_on_the_sign": "yes"}, "the tetragonal (P4₂/nmc) phase's energy over that of the polar phase in the film's named orientation, in meV per formula unit": {"r²SCAN+rVV10": -17.1, "r²SCAN": -13.7, "PBEsol": -18.7, "LDA": -27.7, "HSE06": -16.7, "methods_agree_on_the_sign": "yes"}, "the best-oriented polar phase's energy over that of the polar phase in the film's named orientation, in meV per formula unit": {"r²SCAN+rVV10": -24.7, "r²SCAN": -23.2, "PBEsol": -23.4, "LDA": -25.3, "HSE06": -22.1, "methods_agree_on_the_sign": "yes"}, "the polar phase's gap, in eV": {"r²SCAN+rVV10": -0.02, "r²SCAN": 0.0, "PBEsol": -0.01, "LDA": -0.01, "HSE06": -0.01, "methods_agree_on_the_sign": "too close to tell"}, "the polar phase's last filled and first empty levels, in eV": {"HSE06": [0.04, 0.03]}}, "phases": {"polar orthorhombic (Pca2₁)": {"search": "PET-MAD relaxed 17 starts, of which 17 kept this phase, and r²SCAN+rVV10 refined 1.", "r²SCAN+rVV10": {"a_b_c_A": [5.164, 4.968, 5.17], "angles_deg": [90.2, 89.9, 90.0], "volume_per_cation_site_A3": 33.16, "by_element": {"In": {"coordination": 6.1, "bond_A": 2.163, "bader_charge_e": 2.01}, "Zr": {"coordination": 6.7, "bond_A": 2.129, "bader_charge_e": 2.68}, "O": {"coordination": 3.4, "bond_A": 2.129, "bader_charge_e": -1.34}}, "mean_anion_shifts_from_fluorite_A": {"tetragonal_along_a": 0.328, "polar_along_c": 0.282, "antipolar_along_c": 0.28}, "mean_stress_in_the_plane_GPa": -9.5, "rms_shift_from_the_pure_phase_A": 0.09}, "r²SCAN": {"a_b_c_A": [5.18, 4.978, 5.181], "angles_deg": [90.2, 89.9, 90.0]}, "PBEsol": {"a_b_c_A": [5.152, 4.959, 5.16], "angles_deg": [90.2, 89.9, 90.0]}, "LDA": {"a_b_c_A": [5.108, 4.924, 5.124], "angles_deg": [90.2, 89.9, 90.0]}, "gap_eV": {"r²SCAN+rVV10": 3.83, "r²SCAN": 3.9, "PBEsol": 3.41, "LDA": 3.4, "HSE06": 4.95}, "lowest_sites_found": [{"what": "anion vacancy", "bonded_sites": ["In", "Zr", "Zr"], "nearest_dopant_A": 2.2}]}, "monoclinic (P2₁/c)": {"search": "PET-MAD relaxed 20 starts, of which 20 kept this phase, and r²SCAN+rVV10 refined 4.", "r²SCAN+rVV10": {"a_b_c_A": [5.164, 4.968, 5.378], "angles_deg": [97.8, 90.0, 90.0], "volume_per_cation_site_A3": 34.17, "by_element": {"In": {"coordination": 5.9, "bond_A": 2.151, "bader_charge_e": 2.0}, "Zr": {"coordination": 6.6, "bond_A": 2.121, "bader_charge_e": 2.67}, "O": {"coordination": 3.4, "bond_A": 2.122, "bader_charge_e": -1.34}}, "mean_stress_in_the_plane_GPa": -9.0}, "r²SCAN": {"a_b_c_A": [5.18, 4.978, 5.409], "angles_deg": [97.9, 90.0, 90.0]}, "PBEsol": {"a_b_c_A": [5.152, 4.959, 5.385], "angles_deg": [98.1, 90.0, 90.0]}, "LDA": {"a_b_c_A": [5.108, 4.924, 5.336], "angles_deg": [98.1, 90.0, 90.0]}, "gap_eV": {"r²SCAN+rVV10": 3.84, "r²SCAN": 3.9, "PBEsol": 3.38, "LDA": 3.36, "HSE06": 4.94}, "last_filled_and_first_empty_levels'_shifts_from_the_polar_phase_eV": {"HSE06": [-0.14, -0.15]}, "lowest_sites_found": [{"what": "anion vacancy", "bonded_sites": ["In", "Zr", "Zr"], "nearest_dopant_A": 2.0}]}, "antipolar orthorhombic (Pbca)": {"search": "PET-MAD relaxed 18 starts, of which 18 kept this phase, and r²SCAN+rVV10 refined 1.", "r²SCAN+rVV10": {"a_b_c_A": [5.164, 4.968, 5.271], "angles_deg": [90.3, 89.8, 90.0], "volume_per_cation_site_A3": 33.8, "by_element": {"In": {"coordination": 6.3, "bond_A": 2.185, "bader_charge_e": 2.0}, "Zr": {"coordination": 6.7, "bond_A": 2.146, "bader_charge_e": 2.69}, "O": {"coordination": 3.4, "bond_A": 2.146, "bader_charge_e": -1.34}}, "mean_stress_in_the_plane_GPa": -0.1}, "r²SCAN": {"a_b_c_A": [5.18, 4.978, 5.28], "angles_deg": [90.3, 89.8, 90.0]}, "PBEsol": {"a_b_c_A": [5.152, 4.959, 5.26], "angles_deg": [90.3, 89.8, 90.0]}, "LDA": {"a_b_c_A": [5.108, 4.924, 5.222], "angles_deg": [90.3, 89.8, 90.0]}, "gap_eV": {"r²SCAN+rVV10": 3.83, "r²SCAN": 3.9, "PBEsol": 3.43, "LDA": 3.41, "HSE06": 4.96}, "last_filled_and_first_empty_levels'_shifts_from_the_polar_phase_eV": {"HSE06": [-0.15, -0.14]}, "lowest_sites_found": [{"what": "anion vacancy", "bonded_sites": ["In", "Zr", "Zr"], "nearest_dopant_A": 2.1}]}, "tetragonal (P4₂/nmc)": {"search": "PET-MAD relaxed 18 starts, of which 18 kept this phase, and r²SCAN+rVV10 refined 2.", "r²SCAN+rVV10": {"a_b_c_A": [5.164, 4.968, 5.126], "angles_deg": [89.8, 90.0, 90.0], "volume_per_cation_site_A3": 32.87, "by_element": {"In": {"coordination": 6.4, "bond_A": 2.194, "bader_charge_e": 2.02}, "Zr": {"coordination": 6.9, "bond_A": 2.149, "bader_charge_e": 2.69}, "O": {"coordination": 3.5, "bond_A": 2.151, "bader_charge_e": -1.35}}, "mean_stress_in_the_plane_GPa": -7.2, "rms_shift_from_the_pure_phase_A": 0.09, "share_of_Hf_and_Zr_with_eight_bonds_of_those_that_vacancies_allow": 1}, "r²SCAN": {"a_b_c_A": [5.18, 4.978, 5.138], "angles_deg": [89.8, 90.0, 90.0]}, "PBEsol": {"a_b_c_A": [5.152, 4.959, 5.114], "angles_deg": [89.8, 90.0, 90.0]}, "LDA": {"a_b_c_A": [5.108, 4.924, 5.071], "angles_deg": [89.8, 90.1, 90.0]}, "gap_eV": {"r²SCAN+rVV10": 4.16, "r²SCAN": 4.18, "PBEsol": 3.6, "LDA": 3.6, "HSE06": 5.25}, "last_filled_and_first_empty_levels'_shifts_from_the_polar_phase_eV": {"HSE06": [-0.09, 0.21]}, "lowest_sites_found": [{"what": "anion vacancy", "bonded_sites": ["In", "Zr", "Zr", "Zr"], "nearest_dopant_A": 2.1}]}, "best-oriented polar": {"search": "PET-MAD relaxed 18 starts, of which 18 kept this phase, and r²SCAN+rVV10 refined 2.", "r²SCAN+rVV10": {"a_b_c_A": [5.164, 4.968, 5.293], "angles_deg": [89.8, 89.9, 90.0], "volume_per_cation_site_A3": 33.94, "by_element": {"In": {"coordination": 6.1, "bond_A": 2.182, "bader_charge_e": 2.0}, "Zr": {"coordination": 6.7, "bond_A": 2.141, "bader_charge_e": 2.69}, "O": {"coordination": 3.4, "bond_A": 2.142, "bader_charge_e": -1.34}}, "mean_stress_in_the_plane_GPa": -1.3}, "r²SCAN": {"a_b_c_A": [5.18, 4.978, 5.308], "angles_deg": [89.8, 89.9, 90.0]}, "PBEsol": {"a_b_c_A": [5.152, 4.959, 5.281], "angles_deg": [89.8, 89.9, 90.0]}, "LDA": {"a_b_c_A": [5.108, 4.924, 5.238], "angles_deg": [89.8, 89.9, 90.0]}, "gap_eV": {"r²SCAN+rVV10": 3.83, "r²SCAN": 3.9, "PBEsol": 3.42, "LDA": 3.41, "HSE06": 4.95}, "last_filled_and_first_empty_levels'_shifts_from_the_polar_phase_eV": {"HSE06": [-0.06, -0.06]}}, "non-polar orthorhombic (Pbcn)": {"not_found": "It wasn't found without stress, so it wasn't tried as a film."}}, "r²SCAN+rVV10_structure_of_the_polar_phase": {"cell_A": [[10.328, 0.0, 0.0], [0.0, 9.935, 0.0], [0.021, -0.03, 10.34]], "fractional_positions": {"In": "0.0107 0.0120 0.9885; 0.2349 0.5035 0.2558", "Zr": "0.0160 0.0098 0.4982; 0.9861 0.2393 0.2479; 0.9838 0.2407 0.7493; 0.0175 0.5099 0.9994; 0.0155 0.5053 0.5057; 0.9765 0.7220 0.2583; 0.9847 0.7424 0.7493; 0.2507 0.0165 0.2583; 0.2339 0.0108 0.7513; 0.2651 0.2404 0.0036; 0.2679 0.2433 0.5047; 0.2341 0.5098 0.7497; 0.2622 0.7409 0.9976; 0.2637 0.7394 0.4980; 0.5169 0.0087 0.9982; 0.5190 0.0094 0.5011; 0.4871 0.2439 0.2503; 0.4844 0.2416 0.7523; 0.5134 0.5131 0.9975; 0.5149 0.5110 0.4994; 0.4805 0.7398 0.2476; 0.4828 0.7417 0.7488; 0.7361 0.0106 0.2464; 0.7348 0.0105 0.7484; 0.7654 0.2426 0.9993; 0.7670 0.2411 0.4978; 0.7289 0.5069 0.2481; 0.7336 0.5097 0.7498; 0.7682 0.7415 0.9979; 0.7640 0.7419 0.5014", "O": "0.1304 0.1156 0.1307; 0.1228 0.1479 0.3764; 0.1312 0.1453 0.6246; 0.1218 0.1549 0.8730; 0.0653 0.4087 0.1763; 0.1864 0.4128 0.4500; 0.0628 0.4144 0.6884; 0.1875 0.4142 0.9366; 0.1162 0.6681 0.1229; 0.1159 0.6406 0.3795; 0.1321 0.6471 0.6262; 0.1183 0.6438 0.8734; 0.1737 0.9029 0.4108; 0.0672 0.9106 0.6740; 0.1823 0.9083 0.9248; 0.3889 0.1032 0.1272; 0.3742 0.1069 0.3797; 0.3835 0.1041 0.6275; 0.3684 0.1036 0.8781; 0.3116 0.3246 0.1877; 0.4368 0.3393 0.4334; 0.3144 0.3366 0.6872; 0.4331 0.3383 0.9356; 0.3789 0.6071 0.1222; 0.3696 0.6066 0.3761; 0.3805 0.6049 0.6243; 0.3685 0.6046 0.8727; 0.3072 0.8435 0.1770; 0.4281 0.8455 0.4248; 0.3163 0.8417 0.6755; 0.4330 0.8395 0.9290; 0.6333 0.1466 0.1254; 0.6215 0.1456 0.3747; 0.6328 0.1477 0.6253; 0.6170 0.1463 0.8757; 0.5611 0.4149 0.1801; 0.6842 0.4122 0.4313; 0.5634 0.4132 0.6837; 0.6829 0.4128 0.9316; 0.6306 0.6490 0.1249; 0.6168 0.6484 0.3740; 0.6308 0.6465 0.6251; 0.6185 0.6488 0.8743; 0.5711 0.9077 0.1795; 0.6844 0.9105 0.4286; 0.5664 0.9109 0.6790; 0.6853 0.9121 0.9307; 0.8828 0.1053 0.1227; 0.8713 0.1014 0.3727; 0.8816 0.1044 0.6221; 0.8629 0.1114 0.8688; 0.8131 0.3352 0.1860; 0.9367 0.3363 0.4300; 0.8157 0.3410 0.6776; 0.9336 0.3407 0.9322; 0.8744 0.5975 0.1271; 0.8664 0.5995 0.3758; 0.8807 0.6057 0.6258; 0.8679 0.6034 0.8755; 0.8408 0.8482 0.1756; 0.9320 0.8374 0.4289; 0.8157 0.8407 0.6779; 0.9310 0.8365 0.9236"}}, "run_times": ["one phase's search with PET-MAD, and its r²SCAN+rVV10 relaxations in our DFT code, 10 runs (95 atoms): 459 to 3,165 s each on 8 vCPUs (AMD EPYC, Intel Xeon).", "tighter r²SCAN+rVV10 relaxations of the phases in our DFT code, 6 runs (95 atoms): 47 to 154 s each on 8 vCPUs (AMD EPYC 9755, Intel Xeon).", "one phase's r²SCAN+rVV10 relaxations in our DFT code as a clamped film, with starts and steps from PET-MAD, 5 runs (95 atoms): 158 to 500 s each on 8 vCPUs (AMD EPYC, AMD EPYC 9755, Intel Xeon).", "r²SCAN+rVV10 single points in our DFT code, with a search for lower electronic states and Bader charges (95 atoms): 1,363 s on 8 vCPUs (AMD EPYC 9755).", "the phases, bands and saddle relaxed again in r²SCAN, in our DFT code, with steps from PET-MAD (95 atoms): 1,882 s on 8 vCPUs (AMD EPYC 9755).", "tighter r²SCAN relaxations of the phases in our DFT code (95 atoms): 222 s on 8 vCPUs (AMD EPYC 9755).", "r²SCAN single points in our DFT code, with a search for lower electronic states (95 atoms): 771 s on 8 vCPUs (AMD EPYC 9755).", "the phases, bands and saddle relaxed again in PBEsol, in our DFT code, with steps from PET-MAD (95 atoms): 1,128 s on 8 vCPUs (AMD EPYC 9755).", "tighter PBEsol relaxations of the phases in our DFT code (95 atoms): 186 s on 8 vCPUs (AMD EPYC 9755).", "PBEsol single points in our DFT code, with a search for lower electronic states (95 atoms): 182 s on 8 vCPUs (AMD EPYC 9755).", "the phases, bands and saddle relaxed again in LDA, in our DFT code, with steps from PET-MAD (95 atoms): 1,757 s on 8 vCPUs (AMD EPYC 9755).", "tighter LDA relaxations of the phases in our DFT code (95 atoms): 122 s on 8 vCPUs (AMD EPYC 9755).", "LDA single points in our DFT code, with a search for lower electronic states (95 atoms): 164 s on 8 vCPUs (AMD EPYC 9755).", "HSE06 single points in our DFT code, with a search for lower electronic states (95 atoms): 57 s on one H100."]}